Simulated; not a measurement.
{"series": "Core levels after adsorption of the compounds MF3 on hydroxylated α-Al₂O₃(0001), with 15.3 bridging OH per nm²", "what_changes": "the central atom M", "about": "These values are gathered from the members' own records, and the series may have further members that aren't given here. A pair of members is compared in the methods that have both. The methods disagree on it if two put it in opposite orders, each by more than any stated margin, and it's otherwise too close to tell if one is within that margin. Signs are counted likewise. A percentage is null where the mean size is within the margin. Agreement between methods doesn't show that they're right.", "quantities": [{"quantity": "shift of the named atom's line from the free molecule's, in eV", "methods_and_checks": ["Plane-wave PAW DFT in VASP 6.6.1, as the difference of total energies with and without a core hole, corrected on a surface for the hole's periodic images. Each functional takes the same structure, which r²SCAN+rVV10 in our DFT code relaxed, mostly from a learned potential's proposal. Each element's binding energies are tied to one measured line, so the functionals' agreement on their size shows little, and it's their changes between members that test them. The runs have a frozen core, and on our test molecules r²SCAN's 2p shifts of Al, Si, P and S were on average 6 to 7% larger than all-electron PySCF's, by up to 0.6 eV, and some metals' were off by as large a share or more. A small shift whose initial- and final-state parts nearly cancel can be off by a larger one. A member with unlike atoms of an element gives the sort that its note names. Unless the quantity names an element, that atom can be of another element from one member to the next, as the one that binds comes first. Outside metals each face has its own zero, its vacuum level, so a change of binding energy between faces includes that of their potentials, and spectra wouldn't show it as it stands. Members can differ in their site and coverage, and their own records have the known errors."], "members": [{"member": "BF3", "note": "1s of B in BF3, bonded to 3 F, and to O of the surface; counted from free BF3's B bonded to 3 F; its sort is unchecked against measurements", "r²SCAN": -4.13, "HSE06": -4.21, "PBEsol": -4.07}, {"member": "AlF3", "note": "2p3/2 of Al in AlF3, bonded to 3 F, and to O of the surface; counted from free AlF3's Al bonded to 3 F; its sort is unchecked against measurements", "r²SCAN": -4.05, "HSE06": -4.12, "PBEsol": -4.08}, {"member": "GaF3", "note": "2p3/2 of Ga in GaF3, bonded to 3 F, and to O of the surface; counted from free GaF3's Ga bonded to 3 F; its sort is unchecked against measurements", "r²SCAN": -4.0, "HSE06": -4.03, "PBEsol": -4.03}, {"member": "BrF3", "note": "3d5/2 of Br in BrF3, bonded to 3 F, and to O of the surface; counted from free BrF3's Br bonded to 3 F; its own record has a doubt; its sort is unchecked against measurements. Its energy was slow to settle, probably as electrons drifted into a level that the hole pulls down, so every functional's value may include some or all of that transfer. Its values, but for PBEsol's, are from a second start, which stops sooner, with less transfer of electrons, and where a transfer is real the first may be the better.", "r²SCAN": -3.95, "HSE06": -3.7, "PBEsol": -4.05}], "agreement": {"margin": 0.1, "all methods": {"on_each_member's_sign": {"agree": 4, "disagree": 0}, "on_each_pair's_order": {"agree": 0, "disagree": 0, "too_close_to_tell": 6}}, "HSE06 against r²SCAN": {"on_each_member's_sign": {"agree": 4, "disagree": 0}, "on_each_pair's_order": {"agree": 2, "disagree": 0, "too_close_to_tell": 4}, "mean_difference": 0.0175, "mean_absolute_difference_as_percent_of_the_mean_size": 2.7, "mean_absolute_difference_in_changes_between_members_as_percent_of_their_mean_size": null}, "PBEsol against r²SCAN": {"on_each_member's_sign": {"agree": 4, "disagree": 0}, "on_each_pair's_order": {"agree": 0, "disagree": 0, "too_close_to_tell": 6}, "mean_difference": -0.025, "mean_absolute_difference_as_percent_of_the_mean_size": 1.4, "mean_absolute_difference_in_changes_between_members_as_percent_of_their_mean_size": null}}}, {"quantity": "F 1s binding energy from the clean face's vacuum level, in eV", "methods_and_checks": ["Plane-wave PAW DFT in VASP 6.6.1, as the difference of total energies with and without a core hole, corrected on a surface for the hole's periodic images. Each functional takes the same structure, which r²SCAN+rVV10 in our DFT code relaxed, mostly from a learned potential's proposal. Each element's binding energies are tied to one measured line, so the functionals' agreement on their size shows little, and it's their changes between members that test them. The runs have a frozen core, and on our test molecules r²SCAN's 2p shifts of Al, Si, P and S were on average 6 to 7% larger than all-electron PySCF's, by up to 0.6 eV, and some metals' were off by as large a share or more. A small shift whose initial- and final-state parts nearly cancel can be off by a larger one. A member with unlike atoms of an element gives the sort that its note names. Unless the quantity names an element, that atom can be of another element from one member to the next, as the one that binds comes first. Outside metals each face has its own zero, its vacuum level, so a change of binding energy between faces includes that of their potentials, and spectra wouldn't show it as it stands. Members can differ in their site and coverage, and their own records have the known errors."], "members": [{"member": "BF3", "note": "1s of F in BF3, bonded to B; its sort is unchecked against measurements", "r²SCAN": 690.58, "HSE06": 690.5, "PBEsol": 690.58}, {"member": "AlF3", "note": "1s of F in AlF3, bonded to Al; its sort is unchecked against measurements", "r²SCAN": 690.0, "HSE06": 689.91, "PBEsol": 689.99}, {"member": "ClF3", "note": "1s of F in ClF3 (which has no bond to the surface), bonded to Cl; the mean of 2 at 689.36 and 1 at 689.59 in r²SCAN; its own record has a doubt; its sort is unchecked against measurements. At least one line's energy was slow to settle, probably as electrons drifted into a level that the hole pulls down, so every functional's value may include some or all of that transfer. At least one line's values, but for PBEsol's, are from a second start, which stops sooner, with less transfer of electrons, and where a transfer is real the first may be the better.", "HSE06": 689.45, "PBEsol": 689.4}, {"member": "GaF3", "note": "1s of F in GaF3, bonded to Ga; its sort is unchecked against measurements", "r²SCAN": 689.65, "HSE06": 689.58, "PBEsol": 689.66}, {"member": "BrF3", "note": "1s of F in BrF3, bonded to Br; its own record has a doubt; its sort is unchecked against measurements. Its energy was slow to settle, probably as electrons drifted into a level that the hole pulls down, so every functional's value may include some or all of that transfer. Its values, but for PBEsol's, are from a second start, which stops sooner, with less transfer of electrons, and where a transfer is real the first may be the better.", "r²SCAN": 689.19, "HSE06": 689.14, "PBEsol": 689.2}]}, {"quantity": "shift from the substrate's own line, of a surface atom that the species has changed, in eV", "methods_and_checks": ["Plane-wave PAW DFT in VASP 6.6.1, as the difference of total energies with and without a core hole, corrected on a surface for the hole's periodic images. Each functional takes the same structure, which r²SCAN+rVV10 in our DFT code relaxed, mostly from a learned potential's proposal. Each element's binding energies are tied to one measured line, so the functionals' agreement on their size shows little, and it's their changes between members that test them. The runs have a frozen core, and on our test molecules r²SCAN's 2p shifts of Al, Si, P and S were on average 6 to 7% larger than all-electron PySCF's, by up to 0.6 eV, and some metals' were off by as large a share or more. A small shift whose initial- and final-state parts nearly cancel can be off by a larger one. A member with unlike atoms of an element gives the sort that its note names. Unless the quantity names an element, that atom can be of another element from one member to the next, as the one that binds comes first. Outside metals each face has its own zero, its vacuum level, so a change of binding energy between faces includes that of their potentials, and spectra wouldn't show it as it stands. Members can differ in their site and coverage, and their own records have the known errors."], "members": [{"member": "BF3", "note": "1s of surface O bonded to H and 2 Al, and to B of the species; its sort is unchecked against measurements", "r²SCAN": 2.99, "HSE06": 3.03, "PBEsol": 2.83}, {"member": "AlF3", "note": "1s of surface O bonded to H and 2 Al, and to Al of the species; its sort is unchecked against measurements", "r²SCAN": 2.8, "HSE06": 2.83, "PBEsol": 2.62}, {"member": "GaF3", "note": "1s of surface O bonded to H and 2 Al, and to Ga of the species; its sort is unchecked against measurements", "r²SCAN": 2.77, "HSE06": 2.82, "PBEsol": 2.62}, {"member": "BrF3", "note": "1s of surface O bonded to H and 2 Al, and to Br of the species; its sort is unchecked against measurements", "r²SCAN": 1.87, "HSE06": 1.87, "PBEsol": 1.82}], "agreement": {"margin": 0.1, "all methods": {"on_each_member's_sign": {"agree": 4, "disagree": 0}, "on_each_pair's_order": {"agree": 5, "disagree": 0, "too_close_to_tell": 1}}, "HSE06 against r²SCAN": {"on_each_member's_sign": {"agree": 4, "disagree": 0}, "on_each_pair's_order": {"agree": 5, "disagree": 0, "too_close_to_tell": 1}, "mean_difference": 0.03, "mean_absolute_difference_as_percent_of_the_mean_size": 1.2, "mean_absolute_difference_in_changes_between_members_as_percent_of_their_mean_size": 4.7}, "PBEsol against r²SCAN": {"on_each_member's_sign": {"agree": 4, "disagree": 0}, "on_each_pair's_order": {"agree": 5, "disagree": 0, "too_close_to_tell": 1}, "mean_difference": -0.135, "mean_absolute_difference_as_percent_of_the_mean_size": 5.2, "mean_absolute_difference_in_changes_between_members_as_percent_of_their_mean_size": 11.8}}}]}